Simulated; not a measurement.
{"molecule": "RhI", "what": "How rhodium monoiodide ionises, takes up an electron and breaks into ions, in the gas", "formula": "IRh", "about": "Each species is calculated as one molecule in vacuum, in its lowest form found. Molecules are chosen to fill series, and some have never been made.", "series": ["The ions of MI, in the gas", "The ions of RhX, in the gas", "The ions of RhIₙ, in the gas", "The ions of RhI(CO)ₙ, in the gas", "Ions by the loss of I from MI, in the gas", "Ions by the loss of X from RhX, in the gas", "Ions by the loss of I from RhIₙ, in the gas", "Ions by the loss of I from RhI(CO)ₙ, in the gas"], "method": {"program": "PySCF 2.15.1, with density fitting. Our own code converges most of its orbitals, by direct minimisation, moves the atoms, and does some of its sums in a faster order.", "structures": "Relaxed in ωB97X-D3(BJ) and def2-TZVP (def2-SVP on C and H past 12 atoms), with core potentials beyond Kr, and with diffuse s and p functions for an anion. Differences of its forces gave the harmonic vibrations. Hirshfeld's charges and spins rest on spherical, spin-restricted Hartree–Fock atoms in their ground configurations, with fractional fillings.", "search": "A neutral's shapes, conformers and spins were searched with the learned potential OrbMol-v2, and then with DFT. Each ion was relaxed in its likely spins, first in def2-SVP, from the neutral's structure, from forms that the potential proposed and, with up to 8 atoms, from stretched and bent ones. It's the lowest form that any start reached, even if its bonds changed. Other isomers weren't searched for, and may lie lower.", "energies": "Differences of single points on those structures, with all electrons and scalar relativity (X2C), in x2c-TZVPPall with diffuse s, p and d functions (on H, x2c-TZVPall with a diffuse s). Each electronic state is the lowest found in ωB97X-D3(BJ), and the other methods start from it. Open shells are unrestricted, and so is a singlet where that was found to lower it. The main method is ωB97M-V, whose VV10 term is added after convergence, and B2GP-PLYP is a double hybrid. Each species has the spin that is lowest in ωB97M-V, unless all three other functionals put another lower. PBE0, and r²SCAN more so, tend to spread a hole or an extra electron too widely, which makes such ions too stable. An anion counts only if it holds its electron, in ωB97M-V and at its own structure, since the energy of one that doesn't depends on the basis.", "CCSD(T)": "On BHandHLYP's determinant of the same state, in x2c-QZVPPall with diffuse s to f functions (on H, x2c-TZVPPall with diffuse s and p). The empty orbitals are cut to the natural ones with fillings over about 10⁻⁴, and MP2 adds the rest. The valence is correlated, with the outer core of groups 1 to 12 and the filled d shell of groups 13 and 14. It isn't extrapolated to a complete basis.", "shared_terms": "Every method's value includes the same spin–orbit shift, from two-component X2C with Boettger's screening, in a split-valence basis, with 30% exact and 70% non-collinear Slater exchange, whose spin part is scaled where a transition metal's spin would otherwise change. In tests that scaling itself lowered a state by up to 0.14 eV (2% of an ionisation energy), and which states had it isn't recorded. The shift can also miss much of a degenerate level's lowering, which matters most in small radicals of heavy metals. Adiabatic values and thresholds are for 0 K, with the same unscaled zero-point energies. Vertical ones have none. An affinity is positive where the anion lies below the neutral.", "neutrals_whose_search_was_refined_in_PBE0-D3(BJ)_in_dft": ["RhI"]}, "checks_against_measurements": ["On 24 measured vertical ionisation energies of transition metals' compounds (d⁰ and d¹⁰ halides and oxides, metallocenes and two carbonyls), ωB97M-V is off by a mean of 0.22 eV (2.3%), which passes the limit of 5% that was set beforehand, as do its trends. It had no case like this one, so this counts as unchecked.", "On 23 measured adiabatic ionisation energies of transition metals' compounds (small oxides, carbonyls, Cp compounds and three monofluorides), ωB97M-V is off by a mean of 0.22 eV (2.9%), which passes the limit of 5% that was set beforehand, as do its trends. It had no case like this one, so this counts as unchecked.", "On 36 measured adiabatic electron affinities of transition metals' compounds (mostly oxides and carbonyls, with only two halides), ωB97M-V is off by a mean of 0.20 eV (9.8%), which passes the limit of 12% that was set beforehand, as do its trends. It had no case like this one, so this counts as unchecked.", "On 14 measured vertical detachment energies (two thirds of them of metal halides' closed-shell anions), ωB97M-V is off by a mean of 0.13 eV (2.7%), but that is too few to judge. It gave no value for 1 more. Its mean signed error is -2.0%, and its largest is 0.22 eV. Its differences between related molecules are 17% off, and 5 of the 5 that are clearly not zero have the right sign. The other methods' mean errors are PBE0-D3(BJ) 11.1% on 14, r²SCAN-D4 15.0% on 14, B2GP-PLYP-D3(BJ) 5.4% on 14, CCSD(T) 1.2% on 14.", "On 16 measured thresholds of dissociative ionisation (of halomethanes, three hydrides and three carbonyls), ωB97M-V is off by a mean of 0.25 eV (2.1%), which passes the limit of 3% that was set beforehand, as do its trends. It had no case like this one, so this counts as unchecked.", "Vertical affinities and the other thresholds have no check of their own."], "check_of_the_search": "120 of these molecules, of up to 25 atoms, were drawn at random and calculated again from other starts, with twice the search. Of 63 main-group ones, 59 kept their ionisation energies and adiabatic affinity within 0.05 eV (about 0.5% of an ionisation energy), and in 1 a value changed by over 0.2 eV or only one search found the ion. Of 57 with a transition metal, 54 kept their ionisation energies and adiabatic affinity within 0.05 eV (about 0.5% of an ionisation energy), and in none a value changed by over 0.2 eV or only one search found the ion.", "check_in_a_second_code": "Psi4 1.11 repeated ωB97M-V's single points for 56 small molecules drawn at random, from its own first guess and with no search for the electronic state. Of 99 adiabatic ionisation energies and affinities, 88 agree within 0.02 eV (about 0.2% of an ionisation energy, or 1% of an affinity), and 9 differ by over 0.1 eV. In 8 of those Psi4's total energies are the higher, as they would be if it stopped in a higher state. The median difference is 0.3 meV. ", "doubts": ["One determinant may give only part of the spin–orbit lowering of the free Rh, so thresholds that produce it may be too high.", "One determinant may give only part of the spin–orbit lowering of the free Rh⁺, so thresholds that produce it may be too high.", "One determinant may give only part of the spin–orbit lowering of the free Rh⁻, so thresholds that produce it may be too high.", "ωB97X-D3(BJ)'s bonds from iodine to heavy atoms are often 1 to 2% shorter than PBE0-D3(BJ)'s, and probably too short and stiff. We estimate that this lowers every method's vertical affinity and detachment energy by about 0.05 eV for each iodine, and by up to 0.3 eV (10 to 17%) in SnI4.", "Some of these results are doubtful; see the notes after them."], "ionisation": {"vertical_ionisation_energy": {"eV": {"ωB97M-V": 8.27, "PBE0-D3(BJ)": 8.23, "r²SCAN-D4": 8.13, "B2GP-PLYP-D3(BJ)": 8.29, "CCSD(T)": 8.26}, "agreement": "They agree on its sign, and span 0.16 eV (2% of ωB97M-V's).", "of_which_eV": {"spin–orbit": -0.27}}, "adiabatic_ionisation_energy": {"eV": {"ωB97M-V": 8.28, "PBE0-D3(BJ)": 8.22, "r²SCAN-D4": 8.12, "B2GP-PLYP-D3(BJ)": 8.29, "CCSD(T)": 8.26}, "agreement": "They agree on its sign, and span 0.17 eV (2% of ωB97M-V's).", "of_which_eV": {"zero-point": 0.0, "spin–orbit": -0.27}}, "the_ion's_relaxation_from_the_neutral's_structure_in_ωB97M-V_eV": 0.01, "the_orbital_that_is_emptied_in_ωB97M-V": {"percent_on": {"I 5p": 83, "Rh 4d": 16}, "rms_radius_Å": 1.8, "without_that_electron_it_is_a": "quartet"}}, "attachment": {"vertical_electron_affinity": {"eV": {"ωB97M-V": 1.67, "PBE0-D3(BJ)": 1.57, "r²SCAN-D4": 1.67, "B2GP-PLYP-D3(BJ)": 1.59, "CCSD(T)": 1.67}, "agreement": "They agree on its sign, and span 0.10 eV (6% of ωB97M-V's).", "of_which_eV": {"spin–orbit": -0.02}}, "adiabatic_electron_affinity": {"eV": {"ωB97M-V": 1.67, "PBE0-D3(BJ)": 1.57, "r²SCAN-D4": 1.67, "B2GP-PLYP-D3(BJ)": 1.68, "CCSD(T)": 1.67}, "agreement": "They agree on its sign, and span 0.11 eV (7% of ωB97M-V's).", "of_which_eV": {"zero-point": 0.0, "spin–orbit": -0.02}}, "anion's_vertical_detachment_energy": {"eV": {"ωB97M-V": 1.67, "PBE0-D3(BJ)": 1.57, "r²SCAN-D4": 1.66, "B2GP-PLYP-D3(BJ)": 1.67, "CCSD(T)": 1.67}, "agreement": "They agree on its sign, and span 0.10 eV (6% of ωB97M-V's).", "of_which_eV": {"spin–orbit": -0.03}}, "the_ion's_relaxation_from_the_neutral's_structure_in_ωB97M-V_eV": 0.0, "the_extra_electron's_orbital_in_the_relaxed_anion_in_ωB97M-V": {"percent_on": {"Rh 4d": 62, "Rh 5s": 32, "I 5p": 4}, "rms_radius_Å": 1.6, "without_that_electron_it_is_a": "triplet"}}, "breaking": {"a_threshold_is": "The least energy that an electron has to bring, for two parts at rest in their lowest forms. An ion can appear later than that, since no barrier or rate of breaking is calculated, and attachment happens only at the molecule's resonances, which aren't calculated either. A negative threshold means that the step gives out energy. To break a bond into neutrals or an ion pair, an electron usually has to excite the molecule first, which can take several eV more than the energy given. Only the breaks that are listed were calculated, and another, such as one within a ligand or the loss of H2 or HX, may need less.", "breaks": [{"parts": [{"species": "Rh", "name": "rhodium atom", "spins": {"Rh": "quartet", "Rh⁺": "triplet", "Rh⁻": "triplet"}, "in_ωB97M-V_eV": {"adiabatic ionisation energy": 7.11, "adiabatic electron affinity": 1.0}}, {"species": "I", "name": "iodine atom", "spins": {"I": "doublet", "I⁺": "triplet", "I⁻": "singlet"}, "in_ωB97M-V_eV": {"adiabatic ionisation energy": 10.32, "adiabatic electron affinity": 2.92}}], "thresholds": [{"bond dissociation energy at 0 K": "RhI → Rh + I", "eV": {"ωB97M-V": 2.74, "PBE0-D3(BJ)": 2.66, "r²SCAN-D4": 2.68, "B2GP-PLYP-D3(BJ)": 2.64, "CCSD(T)": 2.57}, "agreement": "They agree on its sign, and span 0.17 eV (6% of ωB97M-V's).", "of_which_eV": {"zero-point": -0.01, "spin–orbit": -0.27}}, {"dissociative ionisation": "e⁻ + RhI → Rh⁺ + I + 2 e⁻", "eV": {"ωB97M-V": 9.85, "PBE0-D3(BJ)": 10.19, "r²SCAN-D4": 10.39, "B2GP-PLYP-D3(BJ)": 10.04, "CCSD(T)": 10.01}, "agreement": "They agree on its sign, and span 0.54 eV (5% of ωB97M-V's).", "of_which_eV": {"zero-point": -0.01, "spin–orbit": -0.28}, "dissociation_energy_of_RhI⁺_into_these_in_ωB97M-V_eV": 1.56}, {"dissociative ionisation": "e⁻ + RhI → Rh + I⁺ + 2 e⁻", "eV": {"ωB97M-V": 13.06, "PBE0-D3(BJ)": 13.03, "r²SCAN-D4": 13.06, "B2GP-PLYP-D3(BJ)": 12.91, "CCSD(T)": 12.83}, "agreement": "They agree on its sign, and span 0.23 eV (2% of ωB97M-V's).", "of_which_eV": {"zero-point": -0.01, "spin–orbit": -0.48}, "dissociation_energy_of_RhI⁺_into_these_in_ωB97M-V_eV": 4.78}, {"dissociative attachment": "e⁻ + RhI → Rh⁻ + I", "eV": {"ωB97M-V": 1.74, "PBE0-D3(BJ)": 1.75, "r²SCAN-D4": 1.67, "B2GP-PLYP-D3(BJ)": 1.67, "CCSD(T)": 1.44}, "agreement": "They agree on its sign, and span 0.31 eV (18% of ωB97M-V's).", "of_which_eV": {"zero-point": -0.01, "spin–orbit": -0.28}, "dissociation_energy_of_RhI⁻_into_these_in_ωB97M-V_eV": 3.41}, {"dissociative attachment": "e⁻ + RhI → Rh + I⁻", "eV": {"ωB97M-V": -0.19, "PBE0-D3(BJ)": -0.3, "r²SCAN-D4": -0.32, "B2GP-PLYP-D3(BJ)": -0.27, "CCSD(T)": -0.36}, "agreement": "They agree on its sign, and span 0.17 eV (89% of ωB97M-V's).", "of_which_eV": {"zero-point": -0.01, "spin–orbit": 0.04}, "dissociation_energy_of_RhI⁻_into_these_in_ωB97M-V_eV": 1.48}, {"ion pair": "e⁻ + RhI → Rh⁺ + I⁻ + e⁻", "eV": {"ωB97M-V": 6.92, "PBE0-D3(BJ)": 7.22, "r²SCAN-D4": 7.38, "B2GP-PLYP-D3(BJ)": 7.13, "CCSD(T)": 7.07}, "agreement": "They agree on its sign, and span 0.46 eV (7% of ωB97M-V's).", "of_which_eV": {"zero-point": -0.01, "spin–orbit": 0.03}}]}], "notes": ["In ωB97M-V the lowest dissociative ionisation here is e⁻ + RhI → Rh⁺ + I + 2 e⁻, at 9.85 eV. It's the lowest in the other methods too.", "In ωB97M-V the lowest dissociative attachment here is e⁻ + RhI → Rh + I⁻, at -0.19 eV. It's the lowest in the other methods too."]}, "structures": [{"species": "RhI", "spin": "triplet", "⟨S²⟩_in_ωB97M-V": 2.0, "spins_relaxed": ["singlet", "triplet"], "electronic_energies_of_other_low_spins_over_this_one_eV": {"singlet": {"ωB97M-V": 0.3, "PBE0-D3(BJ)": 0.34, "r²SCAN-D4": 0.4, "B2GP-PLYP-D3(BJ)": 0.38, "note": "This is a mixture of spins (⟨S²⟩ is 0.93 in ωB97M-V), so the pure singlet's gap may differ much. It's probably about twice as large."}}, "in_ωB97X-D3(BJ)": {"parts": [{"part": "Rh", "count": 1, "Hirshfeld_charge_e": 0.33, "Hirshfeld_spin": 1.94}, {"part": "I", "count": 1, "distances_Å": {"Rh–I": 2.542}, "Hirshfeld_charge_e": -0.33, "Hirshfeld_spin": 0.06}], "zero_point_energy_eV": 0.014, "harmonic_wavenumbers_cm⁻¹": "226", "atoms_Å": "Rh 0.000 0.000 0.000; I -1.515 -1.972 -0.527"}}, {"species": "RhI⁺", "spin": "quartet", "⟨S²⟩_in_ωB97M-V": 3.76, "spins_relaxed": ["doublet", "quartet", "sextet"], "electronic_energies_of_other_low_spins_over_this_one_eV": {"doublet": {"ωB97M-V": 0.13, "PBE0-D3(BJ)": 0.23, "r²SCAN-D4": 0.26, "B2GP-PLYP-D3(BJ)": 0.17, "note": "This is a mixture of spins (⟨S²⟩ is 1.76 in ωB97M-V), so the pure doublet's gap may differ much."}}, "starts_relaxed": {"by DFT": 9}, "in_ωB97X-D3(BJ)": {"parts": [{"part": "Rh", "count": 1, "Hirshfeld_charge_e": 0.69, "Hirshfeld_spin": 2.14}, {"part": "I", "count": 1, "distances_Å": {"Rh–I": 2.506}, "Hirshfeld_charge_e": 0.3, "Hirshfeld_spin": 0.86}], "zero_point_energy_eV": 0.013, "harmonic_wavenumbers_cm⁻¹": "210", "atoms_Å": "Rh 0.000 0.000 0.000; I -1.499 -1.950 -0.483"}}, {"species": "RhI⁻", "spin": "doublet", "⟨S²⟩_in_ωB97M-V": 0.77, "spins_relaxed": ["doublet", "quartet"], "electronic_energies_of_other_low_spins_over_this_one_eV": {"quartet": {"ωB97M-V": 0.35, "PBE0-D3(BJ)": 0.12, "r²SCAN-D4": 0.11, "B2GP-PLYP-D3(BJ)": 0.26}}, "starts_relaxed": {"by DFT": 8}, "in_ωB97X-D3(BJ)": {"parts": [{"part": "Rh", "count": 1, "Hirshfeld_charge_e": -0.44, "Hirshfeld_spin": 0.99}, {"part": "I", "count": 1, "distances_Å": {"Rh–I": 2.53}, "Hirshfeld_charge_e": -0.56, "Hirshfeld_spin": 0.01}], "zero_point_energy_eV": 0.012, "harmonic_wavenumbers_cm⁻¹": "195", "atoms_Å": "Rh 0.000 0.000 0.000; I -1.549 -1.923 -0.552"}}], "notes_on_the_results": {"doubts": ["The spin–orbit shift, which is only rough for a transition metal's ions, is 0.48 eV for e⁻ + RhI → Rh + I⁺ + 2 e⁻ (and over 0.1 eV for the adiabatic ionisation energy, the vertical ionisation energy and 3 more thresholds).", "The doublet of RhI⁺ lies too close to its quartet to be sure of its spin.", "In the reference determinant of CCSD(T), RhI⁻ is a mixture of spins (⟨S²⟩ is 1.34, against 0.75 for a pure doublet), which makes CCSD(T) less sure.", "The doublet of Rh lies too close to its quartet to be sure of its spin.", "In the reference determinant of CCSD(T), RhI⁻ at the neutral's structure is a mixture of spins (⟨S²⟩ is 1.36, against 0.75 for a pure doublet), which makes CCSD(T) and B2GP-PLYP-D3(BJ) less sure."]}, "run_times": ["ωB97X-D3(BJ) relaxations of a neutral species, with its vibrations, and its single points in four functionals and with spin–orbit coupling, and its ions at that structure, its Hartree–Fock orbitals and its dipole in small fields, in PySCF, 3 runs (1 to 2 atoms): 43 to 781 s each on 4 vCPUs (AMD EPYC).", "CCSD(T) in a quadruple-zeta basis, in PySCF, 3 runs (2 atoms): 76 to 222 s each on 8 vCPUs (AMD EPYC).", "ωB97X-D3(BJ) relaxations of a cation, with its vibrations, and its single points in four functionals and with spin–orbit coupling, in PySCF, 3 runs (1 to 2 atoms): 38 to 332 s each on 4 vCPUs (AMD EPYC).", "ωB97X-D3(BJ) relaxations of an anion, with its vibrations, and its single points in four functionals and with spin–orbit coupling, in PySCF, 3 runs (1 to 2 atoms): 39 to 473 s each on 4 vCPUs (AMD EPYC).", "CCSD(T) in a quadruple-zeta basis, in PySCF, 6 runs (1 atoms): 11 to 63 s each on 4 vCPUs (AMD EPYC)."]}